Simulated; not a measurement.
{"formula": "Na2Ni(AsO4)(CO3)", "space_group": "P2_1/m", "property": "magnetic ordering temperature, exchange couplings and magnons", "method": {"name": "r²SCAN+U (U = 2.4 eV on Ni) fit to collinear orders' energies, with a classical Monte Carlo", "program": "The DFT code and UppASD 6.0.2", "known_error": "On oxides and fluorides with a U it was mostly too low, and came within a quarter of the measured ordering temperature for 7 of 9 in our first test but only 1 of 11 in a second, where it gave 0.1 to 2 times the measured one, and it was far too high for a ferromagnetic iodide."}, "notes": ["These values belong to the calculated collinear order, which may well not be the real one, and another order would have others.", "The couplings are from the energies of collinear orders, with the relaxed crystal held. 16 runs were made, in cells of up to 48 atoms. The k-meshes have 36 to 72 points.", "The Curie–Weiss temperature is much rougher than an ordering temperature, and can have the wrong sign where couplings compete.", "A coupling's neighbours are the number of such pairs that an atom of its first site has, on average.", "With the same couplings, quantum spins S would have mean-field and Curie–Weiss temperatures (S + 1)/S times as large as these classical ones.", "With a U the couplings and magnons may still be too strong. Classical spins order too low, which can hide that in the temperature.", "The remaining notes are on the crystal's structure and ground state.", "In our tests on oxides, the gap in r²SCAN with a U missed measured ones by 0.5 eV on average, and was about as often too wide as too narrow.", "r²SCAN+U can choose the wrong magnetic order, or give one to a crystal that really has none."], "caution": "Some of these results are doubtful; see the notes after them.", "values": {"curie_temperature_K": 20, "mean_field_temperature_K": 40, "curie_weiss_temperature_K": 40, "model_keeps_the_order": true, "magnon_bandwidth_meV": 39, "spin_wave_stiffness_meV_Å2": 36, "exchange_stiffness_pJ_per_m": 0.09, "mean_spins_with_what_they_induce_μB": {"Ni": 1.0}, "chief_couplings": [{"pair": "Ni–Ni", "distance_Å": 4.9, "neighbours": 2, "J_meV": 0.04}, {"pair": "Ni–Ni", "distance_Å": 5.14, "neighbours": 2, "J_meV": 0.76}, {"pair": "Ni–Ni", "distance_Å": 5.17, "neighbours": 2, "J_meV": 0.6}, {"pair": "Ni–Ni", "distance_Å": 6.69, "neighbours": 2, "J_meV": 3.73}, {"pair": "Ni–Ni", "distance_Å": 7.31, "neighbours": 2, "J_meV": 0.01}, {"pair": "Ni–Ni", "distance_Å": 7.63, "neighbours": 2, "J_meV": 0.01}, {"pair": "Ni–Ni", "distance_Å": 8.43, "neighbours": 4, "J_meV": -0.02}]}, "structure": {"cell": {"a": 5.137, "b": 6.688, "c": 8.896, "beta": 91.3}, "sites": [["Na", "4f", 0.2317, 0.0082, 0.2611], ["Ni", "2e", 0.2177, 0.25, 0.8457], ["C", "2e", 0.2911, 0.25, 0.577], ["As", "2e", 0.706, 0.25, 0.077], ["O", "2e", 0.0695, 0.25, 0.647], ["O", "2e", 0.2984, 0.25, 0.4378], ["O", "2e", 0.3737, 0.25, 0.0441], ["O", "2e", 0.4879, 0.25, 0.6682], ["O", "2e", 0.8488, 0.25, 0.909], ["O", "4f", 0.2171, 0.5494, 0.8175]], "relaxed_in": "r²SCAN+U (U = 2.4 eV on Ni)", "starting_structure": "a calculated one from the Materials Project"}, "ground_state": {"method": "r²SCAN+U", "program": "dft", "energy_above_hull_meV_per_atom": 40, "magnetic_order": "ferromagnetic", "kind_of_order_is_decided_in_this_method": false}, "notes_on_the_results": {"notes": ["They are fitted to E = −Σ J e·e over pairs of unit vectors, so a positive J favours parallel spins. There are 7 couplings, out to 8.4 Å, which take in those of longer bonds. The fit misses the energies by 0.02 meV per spin, where those energies span 9.7 meV per spin.", "All of one atom's couplings add up to: Ni +10.2 meV.", "In the model this order is stable against every small turn, so no spiral, canting or other order lies lower.", "In one direction its order has next to no stiffness, since its layers or chains are hardly coupled or since couplings cancel, and a lone layer or chain of such spins never quite orders. So the Monte Carlo's figure is only an estimate: the temperature at which the order spreads across the finite sample that was simulated, or across one of its layers. Whether and where the real crystal orders would depend on its anisotropy and on quantum fluctuations, which are left out.", "The magnons are from linear spin-wave theory without anisotropy. Their stiffness is the geometric mean of three principal values that run from 3.4 to 340 meV Å².", "The remaining notes are on the crystal's structure and ground state.", "The magnetic order is undecided, since the lowest states are too close to rank with confidence.", "The gap depends on the order: in r²SCAN+U and on the same k-points, another state, with opposed spins and no net moment, has a gap that is 0.31 eV wider."]}, "run_times": {"this_property": ["r²SCAN+U single point, 16 runs (spin-polarised): from 12 s (48 atoms, 40 k-points) to 85 s (48 atoms, 36 k-points) on 16 vCPUs, summing to 9.0 min.", "UppASD, classical Heisenberg Monte Carlo temperature scan with the model's ground state and spin waves (2 spins and 16 couplings per cell, supercells of some thousands of spins): 18 s on 16 vCPUs (Intel Xeon).", "Together these used 2.5 vCPU-hours."]}}